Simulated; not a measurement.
{"formula": "CaIn2S4", "space_group": "Cccm", "property": "Bader charges", "method": {"name": "r²SCAN, with Bader's analysis of the density", "program": "our DFT code", "known_error": "In our tests on over 100 crystals, our DFT code's and VASP's mean charges of an element differed by 0.01 e in the median, and by about 0.3 e at most, in perchlorates, where our DFT code's match a calculation with all the electrons."}, "notes": ["A Bader charge is not an oxidation state: in a salt it's usually smaller, and in an alloy it also counts how the atoms share the space.", "Our own script averages the atoms' charges, and gives any maximum of the density on a bond between two like atoms of a non-metal or metalloid to those atoms.", "The remaining notes are on the crystal's structure and ground state.", "The gap in r²SCAN is typically 20 to 30% too narrow, by our tests."], "structure": {"cell": {"a": 6.544, "b": 10.208, "c": 10.259}, "sites": [["Ca", "4a", 0, 0, 0.25], ["In", "8l", 0.0036, 0.2813, 0], ["S", "8k", 0.25, 0.25, 0.1818], ["S", "8l", 0.2117, 0.9292, 0]], "relaxed_in": "r²SCAN", "starting_structure": "a calculated one from the Open Quantum Materials Database"}, "values": {"mean_charges_e": {"Ca": 1.59, "In": 1.34, "S": -1.07}, "mean_basin_volumes_Å3": {"Ca": 14.5, "In": 17.4, "S": 29.9}}, "ground_state": {"method": "r²SCAN", "program": "our DFT code", "energy_above_hull_meV_per_atom": 41, "magnetic_order": "none"}, "run_times": {"this_property": ["Our DFT code, r²SCAN single point with Bader charges (14 atoms, 108 k-points): 19 s on 4 vCPUs (AMD EPYC)."]}}